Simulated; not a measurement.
{"formula": "SrNiC2", "space_group": "Amm2", "property": "surface energy and band edges", "of": {"face": "(0 1 1)", "terminations": ["half a plane of Sr, with C at 0.61 Å beneath it as cut", "half a plane of Sr, with Ni at 1.39 Å beneath it as cut"]}, "method": {"name": "r²SCAN on a slab", "program": "dft"}, "notes": ["The cut leaves half of one plane on each side, and a face that ends in a whole plane can have very different values.", "The cut breaks 26.1 Sr–C (2.82 to 2.85 Å) and 6.5 Ni–C (2.01 Å) bonds per nm², for the two new faces together.", "The slab's two sides differ, so its energy and stress are their means, and any pair of numbers is in the order of the terminations.", "The slab is bare and stoichiometric. A learned potential (PET-OMat) chose its cut.", "The remaining notes are on the crystal's structure and ground state.", "In an intermetallic compound, boride, carbide or silicide of a transition metal, the gap in r²SCAN can be too wide as well as too narrow."], "caution": "Some of these results are doubtful; see the notes after them.", "structure": {"cell": {"a": 4.01, "b": 4.573, "c": 6.119}, "sites": [["Sr", "2a", 0, 0, 0], ["Ni", "2b", 0.5, 0, 0.3805], ["C", "4e", 0.5, 0.1452, 0.6871]], "relaxed_in": "r²SCAN", "starting_structure": "a calculated one from the Alexandria database", "slab": {"atoms": 48, "thickness_A": 22.0, "surface_cell": {"a": 3.82, "b": 8.02, "gamma": 90.0}}}, "values": {"mean_surface_energy_J_per_m2": null, "ionisation_energy_eV": null, "electron_affinity_eV": null}, "ground_state": {"method": "r²SCAN", "program": "dft", "energy_above_hull_meV_per_atom": 0, "magnetic_order": "none"}, "notes_on_the_results": {"notes": ["Those differ slightly, which adds to the error of any difference between the runs, and can by itself fail a check.", "As cut, the slab seems to have an electric field inside, from a polar cut or from charge that passes between its sides, and it wasn't relaxed. Another termination of this face needn't have one. Such a field tilts a slab's levels, and makes its energy depend on its thickness. So its figures are unreliable, and none is given as a value."], "on_the_method": {"known_error": "None applies, since it gives no value."}}, "run_times": {"this_property": ["The learned potential PET-OMat, first guess at the structure, which DFT may not use (4 atoms): 10 s on 4 vCPUs (AMD EPYC).", "The learned potential PET-OMat, screening and relaxations of candidate slabs, 4 runs (at most 128 atoms): from 34 s (1 face) to 3.7 min (12 faces) on 16 vCPUs, summing to 5.8 min.", "r²SCAN single point, 10 runs: from 12 s (8 atoms, 1,890 k-points) to 3.3 min (32 atoms, 150 k-points, cell with vacuum) on 16 vCPUs, summing to 12 min.", "r²SCAN single point, 8 runs: from 10 s (4 atoms, 686 k-points) to 1.9 min (4 atoms, 3,888 k-points) on 4 vCPUs (Intel Xeon), summing to 6.0 min.", "r²SCAN relaxation in a fixed cell, 5 runs (cell with vacuum): from 15 s (32 atoms, 20 k-points, 5 steps) to 2.7 min (48 atoms, 48 k-points, 3 steps) on 16 vCPUs, summing to 4.9 min.", "r²SCAN single point with band energies (40 atoms, 49 k-points, bands at 24 k-points, cell with vacuum): 1.7 min on 16 vCPUs (Intel Xeon).", "r²SCAN single point with band energies, 2 runs (4 atoms, bands at 1 k-point): 7 s (7×7×7 k-mesh) and 8 s (384 k-points) on 4 vCPUs (Intel Xeon).", "HSE06 single point with band energies, 2 runs (4 atoms, 7×7×7 k-mesh): 13 s (bands at 5 k-points) and 13 s (bands at 7 k-points) on 16 vCPUs (AMD EPYC).", "HSE06 single point (28 atoms, 16 k-points, cell with vacuum): 71 s on 16 vCPUs (AMD EPYC).", "r²SCAN single point, 4 runs (cell with vacuum): from 67 s (24 atoms, 56 k-points) to 8.7 min (48 atoms, 108 k-points) on 16 vCPUs (Intel Xeon), summing to 14 min.", "r²SCAN single point (32 atoms, 20 k-points, cell with vacuum): 1.8 min on 4 vCPUs (Intel Xeon).", "HSE06 single point (32 atoms, 20 k-points, cell with vacuum): 14 min on 16 vCPUs (Intel Xeon).", "Together these used 15 vCPU-hours.", "These runs were for 5 cuts of its faces together."]}}